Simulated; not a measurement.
{"formula": "CrNb2S6", "space_group": "C2/m", "property": "Bader charges", "method": {"name": "r²SCAN+rVV10, with Bader's analysis of the density", "program": "our DFT code", "known_error": "In our tests on over 100 crystals, our DFT code's and VASP's mean charges of an element differed by 0.01 e in the median, and by about 0.3 e at most, in perchlorates, where our DFT code's match a calculation with all the electrons."}, "notes": ["Sites are numbered by element in the order of the structure's list, and are given only where an element's atoms differ by 0.05 e or more.", "A Bader charge is not an oxidation state: in a salt it's usually smaller, and in an alloy it also counts how the atoms share the space.", "Our own script averages the atoms' charges, and gives any maximum of the density on a bond between two like atoms of a non-metal or metalloid to those atoms.", "Electrons between the atoms, as in an electride, count as an atom's unless the density has a maximum there.", "The remaining notes are on the crystal's structure and ground state.", "Without a U, r²SCAN+rVV10 can turn an insulating sulfide or selenide with moments into a metal, as r²SCAN did GaV₄S₈ in our tests, though most such metals had no gap in HSE06 either.", "r²SCAN+rVV10 can give a metal moments that are too large, or that the real one lacks, and can choose the wrong order."], "caution": "The crystal's structure or ground state is in some doubt; see the notes after the results.", "values": {"mean_charges_e": {"Cr": 1.35, "Nb": 1.95, "S": -0.87}, "charges_of_unlike_sites_e": {"S1": -0.86, "S2": -0.92, "S3": -0.84}, "mean_basin_volumes_Å3": {"Cr": 9.3, "Nb": 11.9, "S": 24.2}}, "structure": {"cell": {"a": 15.398, "b": 3.391, "c": 7.18, "beta": 107.96}, "sites": [["Cr", "2a", 0, 0, 0], ["Nb", "4i", 0.3429, 0, 0.6737], ["S", "4i", 0.1631, 0, 0.0827], ["S", "4i", 0.1685, 0, 0.5831], ["S", "4i", 0.4953, 0, 0.2339]], "relaxed_in": "r²SCAN+rVV10", "starting_structure": "a calculated one from the Alexandria database"}, "ground_state": {"method": "r²SCAN+rVV10", "program": "our DFT code", "energy_above_hull_meV_per_atom": 52, "magnetic_order": "ferromagnetic", "kind_of_order_is_decided_in_this_method": false}, "notes_on_the_results": {"notes": ["The remaining notes are on the crystal's structure and ground state.", "The magnetic order is undecided, since the lowest states are too close to rank with confidence."]}, "run_times": {"this_property": ["Our DFT code, r²SCAN+rVV10 single point with Bader charges (9 atoms, 640 k-points, spin-polarised): 45 s on 16 vCPUs (AMD EPYC)."]}}